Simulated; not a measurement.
{"formula": "NiRh2F12", "space_group": "P-1", "property": "Bader charges", "method": {"name": "r²SCAN+U+rVV10 (U = 2.4 eV on Ni), with Bader's analysis of the density", "program": "our DFT code", "known_error": "In our tests on over 100 crystals, our DFT code's and VASP's mean charges of an element differed by 0.01 e in the median, and by about 0.3 e at most, in perchlorates, where our DFT code's match a calculation with all the electrons."}, "notes": ["Sites are numbered by element in the order of the structure's list, and are given only where an element's atoms differ by 0.05 e or more.", "A Bader charge is not an oxidation state: in a salt it's usually smaller, and in an alloy it also counts how the atoms share the space.", "Our own script averages the atoms' charges, and gives any maximum of the density on a bond between two like atoms of a non-metal or metalloid to those atoms.", "The remaining notes are on the crystal's structure and ground state.", "r²SCAN+U+rVV10 can choose the wrong magnetic order, or give one to a crystal that really has none."], "caution": "The crystal's structure or ground state is in some doubt; see the notes after the results.", "structure": {"cell": {"a": 4.853, "b": 5.304, "c": 8.313, "alpha": 74.29, "beta": 89.48, "gamma": 62.58}, "sites": [["Ni", "1a", 0, 0, 0], ["Rh", "2i", 0.2548, 0.5031, 0.7428], ["F", "2i", 0.0198, 0.2596, 0.1259], ["F", "2i", 0.0341, 0.2587, 0.4409], ["F", "2i", 0.0637, 0.2455, 0.7931], ["F", "2i", 0.4518, 0.7343, 0.7026], ["F", "2i", 0.4648, 0.7445, 0.0526], ["F", "2i", 0.4678, 0.7435, 0.3664]], "relaxed_in": "r²SCAN+U+rVV10 (U = 2.4 eV on Ni)", "starting_structure": "a guess, made by putting other elements into another crystal's structure, and relaxing or resizing it with learned potentials"}, "values": {"mean_charges_e": {"Ni": 1.57, "Rh": 2.27, "F": -0.51}, "charges_of_unlike_sites_e": {"F1": -0.6, "F2": -0.39, "F3": -0.6, "F4": -0.44, "F5": -0.59, "F6": -0.43}, "mean_basin_volumes_Å3": {"Ni": 8.4, "Rh": 9.6, "F": 12.8}}, "ground_state": {"method": "r²SCAN+U+rVV10", "program": "our DFT code", "energy_above_hull_meV_per_atom": 0, "magnetic_order": "antiferromagnetic"}, "notes_on_the_results": {"notes": ["The remaining notes are on the crystal's structure and ground state.", "The crystal has moments on Rh, which has no U, and in our tests on such compounds the gap in r²SCAN+U+rVV10 was typically a third of HSE06's.", "The ground state leaves out spin–orbit coupling, which is strong on Rh, and can change or remove the moments, and with them the order and any gap."]}, "run_times": {"this_property": ["Our DFT code, r²SCAN+U+rVV10 single point with Bader charges (30 atoms, 128 k-points, spin-polarised): 2.1 min on 16 vCPUs (AMD EPYC)."]}}